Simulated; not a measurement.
{"formula": "La6Co2Cu", "space_group": "Immm", "property": "plasma frequency and Fermi velocity", "method": {"name": "r²SCAN", "program": "The DFT code and BoltzTraP2 26.3.1", "known_error": "In our tests on 28 metals, its plasma frequencies missed the measured ones by 13% in the median and were mostly too high, most of all in the magnets Fe and FeSn, at 1.7 and 2.6 times the measured."}, "notes": ["BoltzTraP2 interpolated the bands from 1331 irreducible k-points. The sums over the Fermi surface are at 300 K, without spin–orbit coupling. The plasma frequency is Drude's, unscreened. All electrons are taken to have one mean free path λ, which isn't calculated. Correlations that make electrons heavier are left out.", "The remaining notes are on the crystal's structure and ground state.", "r²SCAN puts the magnetic metals Cr, Fe and Co too low in energy beside many of their compounds, so one that has been made can seem unstable, most of all where that element is among its competing phases."], "values": {"plasma_frequency_eV": 1.91, "rms_fermi_velocity_1e5_m_per_s": 2.16, "resistivity_times_mean_free_path_1e-16_ohm_m2": 32.4, "lowest_plasma_frequency_eV": 1.87, "highest_plasma_frequency_eV": 1.98, "resistivity_times_mean_free_path_along_best_axis_1e-16_ohm_m2": 30.8, "resistivity_times_mean_free_path_along_worst_axis_1e-16_ohm_m2": 33.4}, "structure": {"cell": {"a": 9.307, "b": 10.183, "c": 10.425}, "sites": [["La", "8l", 0, 0.3006, 0.2067], ["La", "8m", 0.1945, 0, 0.1649], ["La", "8n", 0.3078, 0.3288, 0], ["Co", "4g", 0, 0.1735, 0], ["Co", "4i", 0, 0, 0.3572], ["Cu", "2b", 0, 0.5, 0.5], ["Cu", "2d", 0.5, 0, 0.5]], "relaxed_in": "r²SCAN", "starting_structure": "a calculated one from the Alexandria database"}, "ground_state": {"method": "r²SCAN", "program": "dft", "energy_above_hull_meV_per_atom": 52, "magnetic_order": "none"}, "notes_on_the_results": {"notes": ["The plasma frequency is 1.98 eV along a, 1.88 along c and 1.87 along b, with a root mean square of 1.91. On their own k-mesh, these sums have 0.82 states per eV and atom at the Fermi level.", "The resistivity times λ is 30.8 × 10⁻¹⁶ Ω m² along a, 33.3 along b and 33.4 along c, with a harmonic mean of 32.4."]}, "run_times": {"this_property": ["r²SCAN single point with band energies, 10 runs (18 atoms, 96 k-points): from 20 s (bands at 89 k-points) to 3.0 min (bands at 666 k-points) on 16 vCPUs, summing to 11 min.", "BoltzTraP2, band interpolation and Boltzmann transport, 5 runs (18 atoms): from 3 s (11 bands, 38 irreducible k-points) to 16 s (12 bands, 1,331 irreducible k-points) on 4 vCPUs (AMD EPYC), summing to 30 s.", "Together these used 3.1 vCPU-hours."]}}